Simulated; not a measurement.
{"formula": "ZnV3O8", "space_group": "Iba2", "property": "effective masses", "method": {"name": "r²SCAN+U without spin–orbit coupling or phonons, as the bare bands' conductivity masses, averaged over each edge's carriers at 300 K", "program": "The DFT code and BoltzTraP2 26.3.1"}, "notes": ["A carrier's mass is the harmonic mean over directions.", "The distance to the next band is the least at one k-point, among the states within 0.1 eV of the edge.", "A density-of-states mass is that of one band with both spins which would hold as many carriers.", "The moments are held in their order, which a real crystal may have lost at 300 K. Another order, even of nearly the same energy, can halve or double a heavy mass.", "Values are capped at 50 mₑ. A heavier mass is only rough, and the interpolation's noise can make it far too light.", "These masses can depend strongly on the U, and with the same U two codes differed by a quarter in one of our tests. Real carriers in such a crystal may hop as small polarons, which are left out.", "Coordinates of k are in the reciprocal axes of the conventional cell.", "The remaining notes are on the crystal's structure and ground state.", "r²SCAN+U can choose the wrong magnetic order, or give one to a crystal that really has none.", "A U can give moments to a compound with one d electron that really has none, as it does the metal SrVO₃, and VO₂, whose ions really pair."], "caution": "Some of these results are doubtful; see the notes after them.", "structure": {"cell": {"a": 9.83, "b": 14.3, "c": 8.417}, "sites": [["Zn", "8c", 0.1724, 0.1561, 0], ["V", "8c", 0.0561, 0.298, 0.6944], ["V", "8c", 0.1593, 0.1506, 0.3836], ["V", "8c", 0.1677, 0.4777, 0.189], ["O", "8c", 0.0106, 0.1105, 0.4358], ["O", "8c", 0.0179, 0.4203, 0.6838], ["O", "8c", 0.0877, 0.2335, 0.2044], ["O", "8c", 0.1451, 0.2623, 0.5319], ["O", "8c", 0.1508, 0.2733, 0.8568], ["O", "8c", 0.2277, 0.4232, 0.0289], ["O", "8c", 0.2247, 0.0815, 0.1997], ["O", "8c", 0.2176, 0.4197, 0.3449]], "relaxed_in": "r²SCAN+U (U = 1 eV on V)", "starting_structure": "a measured one from the Crystallography Open Database"}, "values": {"electron_mass_mₑ": 5.9, "electron_masses_by_direction_mₑ": {"along b": 4.8, "along c": 5.4, "along a": 9.0}, "electron_density_of_states_mass_mₑ": 3.2, "effective_density_of_conduction_states_at_300_K_per_cm3": 1.4e+20, "conduction_bottom_at": "Γ", "distance_to_the_next_conduction_band_of_its_spin_eV": 0.01, "distance_to_the_conduction_bottom_of_the_other_spin_eV": 0.1, "hole_mass_mₑ": 12, "hole_masses_by_direction_mₑ": {"along c": 4.4, "along b": "over 50", "along a": "over 50"}, "hole_density_of_states_mass_mₑ": 8.0, "effective_density_of_valence_states_at_300_K_per_cm3": 5.7e+20, "valence_top_at": "zone-boundary point k = (0.5, 0.5, 0)", "distance_to_the_next_valence_band_of_its_spin_eV": 0.01, "distance_to_the_valence_top_of_the_other_spin_eV": 1.36}, "ground_state": {"method": "r²SCAN+U", "program": "dft", "energy_above_hull_meV_per_atom": 0, "magnetic_order": "ferromagnetic", "kind_of_order_is_decided_in_this_method": false}, "notes_on_the_results": {"notes": ["Holes, whose edge lies at the zone-boundary point k = (0.5, 0.5, 0): 4.41 mₑ along c, 99 along b and 130 along a, with a harmonic mean of 12.3. Their density-of-states mass, that of one band with both spins which would hold as many carriers as all their valleys do, is 8.05 mₑ. At the edge's own wavevector, the next band of its spin lies 0.12 eV lower. Among the states within 0.1 eV of the edge, that vertical distance falls to about 0.01 eV. The other spin's edge lies about 1.36 eV lower.", "The gap of these bands, 1.59 eV, is well under HSE06's, 2.95, but HSE06 can overstate the gaps of such compounds, so either may be the nearer.", "The remaining notes are on the crystal's structure and ground state.", "The magnetic order is undecided, since the lowest states are too close to rank with confidence.", "The gap depends on the order: in r²SCAN+U and on the same k-points, another state, with opposed spins and no net moment, has a gap that is 0.06 eV wider."], "on_the_method": {"known_error": "We have no test on magnets or on bands as narrow as its electrons' and holes', whose masses depend strongly on the functional and the U, and whose real carriers often hop as small polarons."}}, "run_times": {"this_property": ["r²SCAN+U single point with band energies, 8 runs (48 atoms, 72 k-points, spin-polarised): from 2.2 min (bands at 31 k-points) to 17 min (bands at 174 k-points) on 16 vCPUs, summing to 85 min.", "BoltzTraP2, band interpolation and Boltzmann transport (48 atoms, 20 bands, 196 irreducible k-points): 7 s on 4 vCPUs (AMD EPYC).", "Together these used 23 vCPU-hours."]}}